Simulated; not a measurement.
{"formula": "Co6OF11", "space_group": "Amm2", "property": "band gap", "method": {"name": "HSE06, without phonons or spin–orbit coupling", "program": "dft", "known_error": "In our tests on 44 magnetic insulators of 3d metals, HSE06 missed the measured gap, mostly an edge of absorption, by 0.7 eV on average, and was usually too wide."}, "notes": ["Whether the gap is direct is left open, since the calculated cell is nearly 3 copies of a smaller one, whose bands it folds together.", "The remaining notes are on the crystal's structure and ground state.", "r²SCAN+U can choose the wrong magnetic order, or give one to a crystal that really has none."], "structure": {"cell": {"a": 3.171, "b": 19.958, "c": 6.52}, "sites": [["Co", "2a", 0, 0, 0], ["Co", "2b", 0.5, 0, 0.4628], ["Co", "4d", 0, 0.1658, 0.4823], ["Co", "4e", 0.5, 0.1671, 0.9812], ["O", "2a", 0, 0, 0.2681], ["F", "2a", 0, 0, 0.688], ["F", "4d", 0, 0.1649, 0.1768], ["F", "4d", 0, 0.1686, 0.787], ["F", "4e", 0.5, 0.0649, 0.9688], ["F", "4e", 0.5, 0.101, 0.4863], ["F", "4e", 0.5, 0.2317, 0.4816]], "relaxed_in": "r²SCAN+U (U = 2.3 eV on Co)", "starting_structure": "a calculated one from the Alexandria database"}, "values": {"band_gap_eV": 2.38, "gap_type": null, "least_direct_gap_eV": null, "sizes_of_the_largest_moments_within_atomic_spheres_μB": {"Co": 2.86, "O": 0.38}}, "ground_state": {"method": "r²SCAN+U", "program": "dft", "energy_above_hull_meV_per_atom": 27, "band_gap_eV": 1.22, "magnetic_order": "ferrimagnetic"}, "run_times": {"this_property": ["HSE06 single point with band energies (18 atoms, 56 k-points, bands at 5 k-points, spin-polarised): 3.6 min on 16 vCPUs (Intel Xeon)."]}}